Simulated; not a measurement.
{"formula": "YbNi4P2", "space_group": "P4_2/mnm", "property": "orbital make-up of the electronic states", "method": {"name": "r²SCAN, with Löwdin's projections of the states", "program": "our DFT code", "known_error": "In our tests on 61 crystals, our DFT code and VASP agreed within 0.05 eV on a centre and 1 point on a share nine times in ten, but another choice of orbitals often changes a share by 10 to 60% of itself, and typically moves a centre by 0.1 eV, or by 0.3 for an early metal's d and 0.7 for a metal's p."}, "notes": ["Our DFT code projects the states on free atoms' orbitals, made orthogonal by Löwdin's method, and our own script averages over energy, so counts and shares are approximate.", "A shell's centre is the mean energy of the middle 80% of its filled states, over all its element's atoms, and its marks are the means around their 10% and 90% points. Its count includes its share of the bonds, so a formally empty shell has one too.", "Energies are from the Fermi level, and states are counted down to −12 eV, or −17 for Yb 5d and P 3p. A shell may have gaps between its marks, so its centre is a mean and needn't be a level. Weight in a distant band can pull a mark far out, and the centre too.", "Densities of states are of both spins, and are converged to about 5%, except beside narrow peaks and in dips. Those at the Fermi level are averaged over about 0.1 eV, so beside a steep edge they take in its tail.", "The rest of the states lies in shells that aren't named, such as most elements' outer s, or in no orbital, as between the atoms. Most metals' empty p shells aren't projected on, so their neighbours' counts and shares take in part of that weight.", "The d shell of Yb is wide enough to take in part of the neighbours' states, so its weight in the filled states and at the Fermi level can be too high.", "These states are calculated without spin–orbit coupling, which would split Yb 4f.", "The remaining notes are on the crystal's structure and ground state.", "r²SCAN binds trivalent Yb too weakly, by about 0.6 eV for each Yb atom beyond its usual error, and divalent YbCl₂ by 0.4, in our tests against measurement. It also puts Yb's filled 4f levels too high, which narrows the gap of a compound of divalent Yb or closes it."], "caution": "The crystal's structure or ground state is in some doubt; see the notes after the results.", "structure": {"cell": {"a": 7.039, "c": 3.541}, "sites": [["Yb", "2a", 0, 0, 0], ["Ni", "8i", 0.1644, 0.5831, 0], ["P", "4f", 0.2784, 0.2784, 0]], "relaxed_in": "r²SCAN", "starting_structure": "a measured one from the Crystallography Open Database"}, "values": {"filled_shells": {"Yb 5d": {"electrons_per_atom": 2.4, "centre_eV": null, "lower_mark_eV": null, "upper_mark_eV": -0.9}, "Yb 4f": {"electrons_per_atom": 13.6, "centre_eV": -0.4, "lower_mark_eV": -0.6, "upper_mark_eV": -0.3}, "Ni 3d": {"electrons_per_atom": 8.8, "centre_eV": -2.2, "lower_mark_eV": -4.2, "upper_mark_eV": -0.8}, "P 3p": {"electrons_per_atom": 3.8, "centre_eV": -5.0, "lower_mark_eV": -6.9, "upper_mark_eV": -1.6}}, "states_at_the_fermi_level_per_eV_per_atom": 0.82, "mean_states_per_eV_per_atom_in_ranges_from_the_fermi_level": {"−1.5 to 0 eV": 2.43, "−0.3 to 0 eV": 1.42, "0 to 0.3 eV": 0.67, "0 to 1.5 eV": 0.42}, "shares_at_the_fermi_level_percent": {"Ni 3d": 53, "Yb 4f": 20, "P 3p": 15, "Yb 5d": 7, "the rest": 5}, "states_at_the_fermi_level_per_eV_per_atom_of_its_element": {"Yb 5d": 0.42, "Yb 4f": 1.18, "Ni 3d": 0.76, "P 3p": 0.42}}, "ground_state": {"method": "r²SCAN", "program": "our DFT code", "energy_above_hull_meV_per_atom": 0, "magnetic_order": "none"}, "notes_on_the_results": {"notes": ["Part of Yb 5d lies far down, among the s bands, which pull its lower mark down to −12.2 eV, and can pull its centre too, which comes out at −4.82 eV, so neither is given as a value.", "Within 1.5 eV of the Fermi level the density of states, per eV and atom and averaged over about 0.1 eV, is highest (7.82) at −0.40 eV. It stays above half of that from −0.53 to −0.28 eV. Within 1.5 eV of the Fermi level it is lowest (0.16) at +1.05 eV.", "The remaining notes are on the crystal's structure and ground state.", "Spin–orbit coupling takes the ground state's density of states at the Fermi level from 0.82 to 1.04 per eV per atom. So large a change may come from a sharp peak, and is then unreliable."]}, "run_times": {"this_property": ["Our DFT code, r²SCAN single point with density of states (14 atoms, 250 k-points, 1,900-point k-mesh for the density of states): 40 s on 16 vCPUs (AMD EPYC)."]}}